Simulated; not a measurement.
{"material": "amorphous Hf₂Si₂O₅N₂", "defect": "H in place of O", "method": "These results are calculated by density functional theory, in the hybrid HSE06 unless a key names another functional. The film is modelled by 6 periodic cells, with no surface, which were chosen from 12 for a low energy, a wide gap and few dangling bonds. First the learned potential PET-MAD-S 1.6 quenched them from the melt at about 70 K/ps, with springs to keep hot anions from pairing. r²SCAN then aged each by keeping whichever of over 100 local disturbances lowered it, and r²SCAN+rVV10 relaxed it to zero stress. Plain r²SCAN then relaxed its atoms once more. Each site is a random O atom of a cell. The film only relaxes about the defect, and isn't melted or annealed with it, so an impurity that was there during growth may be bonded otherwise. Our plane-wave PAW DFT code relaxed each charge at fixed volume and spin, first in r²SCAN (500 eV) from distorted starts and from the neighbouring charges' structures, and then in HSE06 (450 eV) from the best of those, at Γ. Spin–orbit coupling and zero-point motion are left out. Charged cells have Kumagai and Oba's correction, and vertical levels that of Gake et al., both in our own code, with the film's dielectric constants from perturbation theory in r²SCAN, at Γ in one to three of its cells.", "known_error": "In our tests, mostly on vacancies, H and main-group guests in oxides and nitrides, a site's thermodynamic level in HSE06 moved by 0.05 eV in VASP at the same structures (root mean square), by 0.2 in a cell four times as large, and by 0.2 with 60% more starts, which moved a mean of six sites by 0.1. Most hardly moved, and a few by 1 eV or more. Those starts moved HSE06's vertical levels by 0.4 eV, and formation energies in both HSE06 and r²SCAN by 0.2, apart from two sites in Si₃N₄. Where we compared them, HSE06's gaps of such cells lay from about 1.5 eV under measured ones (SiO₂ and AlN) to about 1 over (Nb₂O₅), so whether a level near an edge is in a real film's gap isn't settled.", "check_against_measurements": "We found no measured level of an identified defect in an amorphous nitride. In HSE06, eleven vertical levels in amorphous oxides were 0.9 eV from measured absorption, photoemission and detrapping energies (root mean square), which misses our bar of 0.6, though an absorption also has the attraction that these leave out. The error in a change was 1.2 eV, against 2.1 for predicting none. HSE06's thermodynamic levels in two silicate glasses failed against redox potentials in melts: under 80% of pairs were in order, and changes were worse than predicting none. A melt compensates each charge and these cells don't, and the errors follow the defect's charge, by about 1 eV for each unit.", "definitions": "A level is the Fermi level at which two relaxed charges are equal in energy, whatever barrier lies between them. A vertical level keeps the atoms of its first charge, and has no attraction between electron and hole. Each method's edges are its own highest filled and lowest empty levels of the same cell with nothing added. They can be tail states, and they and the film's own traps can lie on the miscoordinated atoms that a fast quench leaves. U is the level at which a charge gains an electron less that at which it loses one. It is given only at sites where every carrier is on or beside the defect, so its mean needn't be the difference of the mean levels. A carrier counts as spread if under about half of it lies in a sphere of 15 atoms' volume. So small a cell can't hold a shallow, hydrogen-like state. A state with no unpaired electron is spin-restricted. Each method has its own state of each charge, which is the lowest that it found, except that one with a spread carrier has to be 0.7 eV lower to count, and one with a carrier trapped elsewhere 0.5 eV. Charges that weren't tried can be lower, as the film itself can trap further carriers. A bond is any contact within 0.45 Å of the covalent radii's sum that no third atom bridges at over 80°. Formation energies have the Fermi level at the method's own valence edge, and exchange atoms with H₂ molecules and O₂ molecules. They leave out what the glass itself gained, where undoing the defect shows a gain.", "charges_tried": ["+1", "0", "−1"], "sites": 6, "levels": [{"charges": "+1/0", "above_valence_edge_in_hse06_ev": {"mean": 3.61, "standard_deviation": 0.41, "sites": 6}, "below_conduction_edge_in_hse06_ev": {"mean": 0.78, "standard_deviation": 0.44, "sites": 6}, "above_valence_edge_by_site_in_hse06_ev": [4.07, 3.23, 3.97, 3.51, 3.06, 3.83], "above_valence_edge_in_r2scan_ev": {"mean": 2.92, "standard_deviation": 0.46, "sites": 6}, "notes_on_hse06": ["At 5 of the 6 sites the spin changes on the atoms beside the H, and hardly on the H itself."]}, {"charges": "0/−1", "above_valence_edge_in_hse06_ev": {"mean": 2.59, "standard_deviation": 0.53, "sites": 6}, "below_conduction_edge_in_hse06_ev": {"mean": 1.79, "standard_deviation": 0.57, "sites": 6}, "above_valence_edge_by_site_in_hse06_ev": [2.63, 2.55, 2.49, 3.55, 2.41, 1.93], "above_valence_edge_where_all_carriers_are_on_or_beside_the_defect_in_hse06_ev": {"mean": 2.6, "standard_deviation": 0.59, "sites": 5}, "above_valence_edge_in_r2scan_ev": {"mean": 2.04, "standard_deviation": 0.48, "sites": 6}, "notes_on_hse06": ["At 4 of the 6 sites the spin changes on the atoms beside the H, and hardly on the H itself.", "At 1 of the 6 sites a carrier lies mainly on the film's atoms beyond the defect's first neighbours at charge −1, in a trap that the film has anyway or that the defect made."]}, {"charges": "+1/−1", "above_valence_edge_in_hse06_ev": {"mean": 3.1, "standard_deviation": 0.31, "sites": 6}, "below_conduction_edge_in_hse06_ev": {"mean": 1.28, "standard_deviation": 0.37, "sites": 6}, "above_valence_edge_by_site_in_hse06_ev": [3.35, 2.89, 3.23, 3.53, 2.74, 2.88], "above_valence_edge_where_all_carriers_are_on_or_beside_the_defect_in_hse06_ev": {"mean": 3.14, "standard_deviation": 0.33, "sites": 5}, "above_valence_edge_in_r2scan_ev": {"mean": 2.48, "standard_deviation": 0.31, "sites": 6}, "notes_on_hse06": ["At 1 of the 6 sites a carrier lies mainly on the film's atoms beyond the defect's first neighbours at charge −1, in a trap that the film has anyway or that the defect made."]}], "vertical_levels": [{"from_charge": "0", "to_charge": "+1", "above_valence_edge_in_hse06_ev": {"mean": 1.82, "standard_deviation": 0.83, "sites": 6}, "below_conduction_edge_in_hse06_ev": {"mean": 2.57, "standard_deviation": 0.86, "sites": 6}, "above_valence_edge_by_site_in_hse06_ev": [2.77, 1.43, 1.34, 2.08, 0.63, 2.66]}, {"from_charge": "0", "to_charge": "−1", "above_valence_edge_in_hse06_ev": {"mean": 3.88, "standard_deviation": 0.17, "sites": 2}, "below_conduction_edge_in_hse06_ev": {"mean": 0.58, "standard_deviation": 0.39, "sites": 2}, "above_valence_edge_by_site_in_hse06_ev": [null, null, 4.0, null, 3.76, null], "notes_on_hse06": ["At 4 of the 6 sites there is no value, as a carrier lay away from the defect, the orbital nearest the gap wasn't the defect's, the changed state wasn't found on it, or a calculation failed. The mean leaves such sites out."]}, {"from_charge": "−1", "to_charge": "0", "above_valence_edge_in_hse06_ev": {"mean": 1.23, "standard_deviation": 0.35, "sites": 4}, "below_conduction_edge_in_hse06_ev": {"mean": 3.24, "standard_deviation": 0.5, "sites": 4}, "above_valence_edge_by_site_in_hse06_ev": [0.89, null, 1.16, 1.72, 1.15, null], "notes_on_hse06": ["At 2 of the 6 sites there is no value, as a carrier lay away from the defect, the orbital nearest the gap wasn't the defect's, the changed state wasn't found on it, or a calculation failed. The mean leaves such sites out."]}], "u_by_charge_in_hse06_ev": {"0": {"mean": -1.08, "standard_deviation": 0.77, "sites": 5}}, "states_in_hse06": [{"charge": "+1", "sites_where_it_is_the_lowest_of_the_charges_tried_somewhere_in_the_gap": 6, "sites_by_unpaired_electrons": {"0": 6}, "bonds_of_the_added_H": {"Hf": {"mean_number": 1.2, "mean_length_angstrom": 2.28}, "Si": {"mean_number": 1.0, "mean_length_angstrom": 1.56}}, "formation_energy_in_hse06_ev": {"mean": 2.35, "standard_deviation": 0.47, "sites": 6}, "formation_energy_in_r2scan_ev": {"mean": 3.12, "standard_deviation": 0.48, "sites": 6}}, {"charge": "0", "sites_by_where_its_carriers_lie": {"on or beside the defect": 6}, "sites_where_it_is_the_lowest_of_the_charges_tried_somewhere_in_the_gap": 1, "sites_by_unpaired_electrons": {"1": 6}, "sites_by_element_with_most_spin": {"Hf": 3, "Si": 3}, "spin_on_the_added_H_where_the_state_has_unpaired_electrons": {"mean": 0.09, "standard_deviation": 0.07, "sites": 6}, "bonds_of_the_added_H": {"Si": {"mean_number": 0.8, "mean_length_angstrom": 1.58}, "Hf": {"mean_number": 0.8, "mean_length_angstrom": 2.09}}, "formation_energy_in_hse06_ev": {"mean": 5.95, "standard_deviation": 0.26, "sites": 6}, "formation_energy_in_r2scan_ev": {"mean": 6.04, "standard_deviation": 0.27, "sites": 6}}, {"charge": "−1", "sites_by_where_its_carriers_lie": {"on or beside the defect": 5, "some trapped elsewhere in the film": 1}, "sites_where_it_is_the_lowest_of_the_charges_tried_somewhere_in_the_gap": 6, "sites_by_unpaired_electrons": {"0": 6}, "the_guests_spin_and_bonds_are_of": "the 5 of these sites with no carrier elsewhere", "bonds_of_the_added_H": {"Hf": {"mean_number": 1.6, "mean_length_angstrom": 2.05}, "Si": {"mean_number": 0.2, "mean_length_angstrom": 1.47}}, "formation_energy_in_hse06_ev": {"mean": 8.55, "standard_deviation": 0.53, "sites": 6}, "formation_energy_in_r2scan_ev": {"mean": 8.08, "standard_deviation": 0.51, "sites": 6}}], "film": {"cells": 6, "atoms_in_a_cell": {"Hf": 20, "N": 20, "O": 50, "Si": 20}, "atoms_of_all_its_cells_by_number_of_bonds_in_r2scan": {"Hf": {"4": 2, "5": 24, "6": 61, "7": 29, "8": 3, "9": 1}, "N": {"3": 69, "4": 50, "5": 1}, "O": {"2": 114, "3": 172, "4": 14}, "Si": {"4": 116, "5": 4}}, "density_in_r2scan_rvv10_g_per_cm3": 6.23, "static_dielectric_constant_in_r2scan": 11.96, "electronic_dielectric_constant_in_r2scan": 3.82, "gap_in_hse06_ev": 4.39, "gap_in_r2scan_ev": 3.43, "cells_found_to_trap_one_hole_stably_with_nothing_added_in_hse06": "6 of 6", "level_of_that_hole_above_valence_edge_in_hse06_ev": {"mean": 0.72, "standard_deviation": 0.17, "sites": 6}, "cells_found_to_trap_one_electron_stably_with_nothing_added_in_hse06": "6 of 6", "level_of_that_electron_above_valence_edge_in_hse06_ev": {"mean": 3.81, "standard_deviation": 0.25, "sites": 6}}, "run_times": ["a batch of r²SCAN relaxations in our DFT code, 86 runs (110 atoms): 11 to 949 s each on 16 vCPUs (AMD EPYC).", "a batch of HSE06 relaxations in our DFT code, 33 runs (2 to 110 atoms): 13 to 636 s each on 16 vCPUs (AMD EPYC).", "a batch of HSE06 single points in our DFT code, 6 runs (110 atoms): 47 to 231 s each on 16 vCPUs (AMD EPYC)."]}